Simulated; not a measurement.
{"formula": "La3Mg2Co2", "space_group": "C2/m", "property": "electric field gradients and quadrupole couplings", "method": {"name": "r²SCAN", "program": "dft", "known_error": "In our tests on 74 crystals, none a known magnet or with a U, 83 quadrupole couplings lay typically 10% from the measured ones, but small ones can be far off, and in four salts with nearly degenerate d orbitals Fe's Mössbauer splittings were mostly 1.6 to 3 times too large."}, "notes": ["The gradients are for atoms at rest. Vzz is the tensor's principal value of largest size. A coupling is the size of eQVzz/h, for the isotope's tabulated quadrupole moment Q (Stone, IAEA, INDC(NDS)-0833, 2021). A site's number counts its element's sites in the structure's order.", "The gradients are those of the magnetic state, whose order, uneven filling of the orbitals or slight distortion can give a site a gradient or an asymmetry that the structure's symmetry forbids. Where it makes a site's atoms differ, the largest is given. An NQR line leaves out the hyperfine field of that order, which would split it.", "The remaining notes are on the crystal's structure and ground state.", "r²SCAN puts the magnetic metals Cr, Fe and Co too low in energy beside many of their compounds, so one that has been made can seem unstable, most of all where that element is among its competing phases.", "r²SCAN can give a metal moments that are too large, or that the real one lacks, and can choose the wrong order."], "caution": "Some of these results are doubtful; see the notes after them.", "values": {"sites": {"La1": {"Vzz_1e21_V_per_m2": -11.5, "asymmetry": 0.44, "isotope": "139La", "quadrupole_coupling_size_MHz": 57.5, "highest_NQR_line_MHz": 12.1}, "La2": {"Vzz_1e21_V_per_m2": -6.03, "asymmetry": 0.58, "isotope": "139La", "quadrupole_coupling_size_MHz": 30.0, "highest_NQR_line_MHz": 6.21}, "Mg": {"Vzz_1e21_V_per_m2": 0.99, "asymmetry": 0.93, "isotope": "25Mg", "quadrupole_coupling_size_MHz": 4.76, "highest_NQR_line_MHz": 1.27}, "Co": {"Vzz_1e21_V_per_m2": -3.44, "asymmetry": 0.74, "Vzz_axis": "at 60° to its shortest bond (to Co)", "isotope": "59Co", "quadrupole_coupling_size_MHz": 35.0, "highest_NQR_line_MHz": 7.06}}}, "structure": {"cell": {"a": 12.22, "b": 3.859, "c": 8.723, "beta": 112.98}, "sites": [["La", "2a", 0, 0, 0], ["La", "4i", 0.2112, 0, 0.6882], ["Mg", "4i", 0.481, 0, 0.6624], ["Co", "4i", 0.2978, 0, 0.0437]], "relaxed_in": "r²SCAN", "starting_structure": "a calculated one from the Alexandria database"}, "ground_state": {"method": "r²SCAN", "program": "dft", "energy_above_hull_meV_per_atom": 118, "magnetic_order": "antiferromagnetic"}, "notes_on_the_results": {"notes": ["By Löwdin's projections, Co's d orbitals hold 7.80 electrons, and dxy + dx²−y² − (dxz + dyz)/2 − dz² is −0.07, with z along the axis of Vzz. These counts move charge from anions to cations, so they compare only between sites with like neighbours, and to about 0.03 electron. A positive imbalance makes Vzz more positive, but uneven p orbitals, which aren't counted, often outweigh it.", "At La1, La2 and Mg, a coarser mesh of k-points may change the gradient by up to a quarter, or by 0.04 × 10²¹ V/m² where it is small.", "Where the asymmetry is near 1, Vzz's sign and axis say little.", "The remaining notes are on the crystal's structure and ground state.", "The crystal's relaxation moved far from the starting structure.", "The crystal's relaxation began in space group P-1 with 7 atoms in the primitive cell, and ended within 0.03 Å of the higher symmetry of space group C2/m."]}, "run_times": {"this_property": ["r²SCAN single point with electric field gradients, 2 runs (14 atoms, spin-polarised): 97 s (264 k-points) and 2.5 min (540 k-points) on 16 vCPUs (AMD EPYC).", "r²SCAN single point (14 atoms, 280 k-points, spin-polarised): 2.2 min on 16 vCPUs (AMD EPYC).", "Together these used 1.7 vCPU-hours."]}}